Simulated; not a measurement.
{"formula": "Rb4Zr3Te16", "space_group": "C2/c", "property": "spin–orbit splittings at the band edges", "method": {"name": "r²SCAN with spin–orbit coupling", "program": "dft", "known_error": "In our tests on 11 semiconductors with no atom heavier than tellurium, r²SCAN's split-off energies were typically 5% under the measured ones (in Carrier and Wei, arXiv:cond-mat/0403409), while its gaps are usually too narrow, and its spin splittings have had only one test against measurement (Sakano et al., arXiv:1205.3005)."}, "notes": ["The bands, and so the gap, were made self-consistent with spin–orbit coupling, with no atom moved.", "The crystal has an inversion, which with time reversal keeps every level twofold, so no band's spins are split.", "Coordinates of k are in the reciprocal axes of the conventional cell.", "The remaining notes are on the crystal's structure and ground state.", "Without spin–orbit coupling, a narrow gap in r²SCAN+rVV10 of a compound of Sb, Te, Hg or Tl can be too wide as well as too narrow."], "values": {"r²SCAN_gap_without_the_coupling_eV": 1.15, "r²SCAN_gap_with_the_coupling_eV": 1.1, "valence_top_at": "Γ", "conduction_bottom_at": "near k = (0.42, 0, 0.33)", "valence_spin_splitting_meV": 0, "valence_spin_splitting_coefficient_α_eV_Å": 0, "conduction_spin_splitting_meV": 0, "conduction_spin_splitting_coefficient_α_eV_Å": 0}, "structure": {"cell": {"a": 12.037, "b": 18.659, "c": 15.084, "beta": 102.82}, "sites": [["Rb", "8f", 0.0985, 0.1494, 0.4291], ["Rb", "8f", 0.1067, 0.3619, 0.8689], ["Zr", "4e", 0, 0.393, 0.25], ["Zr", "8f", 0.1793, 0.1114, 0.7717], ["Te", "8f", 0.0155, 0.061, 0.8782], ["Te", "8f", 0.0518, 0.3541, 0.4452], ["Te", "8f", 0.1195, 0.4673, 0.124], ["Te", "8f", 0.1454, 0.2404, 0.6607], ["Te", "8f", 0.1478, 0.2711, 0.2141], ["Te", "8f", 0.1513, 0.1785, 0.9442], ["Te", "8f", 0.1886, 0.0472, 0.2422], ["Te", "8f", 0.2022, 0.4538, 0.3741]], "relaxed_in": "r²SCAN+rVV10", "starting_structure": "a measured one from the Crystallography Open Database"}, "ground_state": {"method": "r²SCAN+rVV10", "program": "dft", "energy_above_hull_meV_per_atom": 0, "magnetic_order": "none"}, "notes_on_the_results": {"notes": ["Without the coupling, neither edge is a threefold level that lies clear of the other bands, so no split-off energy is given."]}, "run_times": {"this_property": ["r²SCAN single point, 2 runs (46 atoms): 8 s (8 k-points) and 15 s (24 k-points) on 16 vCPUs (AMD EPYC).", "r²SCAN single point with band energies, 3 runs (46 atoms, 8 k-points): from 15 s (bands at 10 k-points) to 71 s (bands at 30 k-points) on 16 vCPUs, summing to 2.6 min.", "r²SCAN+SOC single point with band energies (46 atoms, 8 k-points, with a search for the band edges over many further k-points): 3.9 min on 16 vCPUs (Intel Xeon).", "Together these used 1.8 vCPU-hours."]}}